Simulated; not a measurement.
{"step": "C2H6* → C2H5* + H*", "face": "γ-TiAl(110)", "about": "Part of a network of reactions for the thermal atomic layer deposition of TiAl on itself. The slab was cut from the crystal at rev-vdW-DF2's lattice (a = 2.808, c = 4.064 Å), and is 8.4 Å thick, with its lowest 57% of atoms held and Al outermost. Its indices are those of the usual four-atom cell, whose a is √2 times that one. In rev-vdW-DF2 it had the lowest surface energy, by only 1 to 3%, of 8 endings of 5 low-index faces that aren't polar, each in its smallest cell, at chemical potentials midway between those of the film's equilibria with its two neighbouring solids. In rev-vdW-DF2's tests of this slab with Cl, CO and an adatom, a finer k-mesh than the energies' moved an energy of adsorption by up to 0.02 eV (1.3%), a wider cell (where the site was the same) by 0.02 eV (1.4%), and more held layers by 0.09 eV (6.0%), where the percentages are of those energies' mean size. The film is taken to be this form of the crystal, though it may grow in another, or be amorphous. The clean slab has no moment in rev-vdW-DF2, but r²SCAN+rVV10 has a magnetic state that is 5 meV an atom lower, which isn't used.", "method": "Plane-wave PAW DFT in our DFT code. rev-vdW-DF2 made the structures and vibrations, from starts that learned potentials proposed, and r²SCAN+rVV10, optB88-vdW and RPBE are single points on those structures. optB88-vdW is close kin to rev-vdW-DF2, so their agreement shows little, and RPBE has no dispersion, so it binds large fragments too weakly. A star marks what is adsorbed. Each fragment is alone in its cell on a clean face, where a film that grows is crowded and rough. Energies are electronic, with no zero-point energy unless they say so. The slab is Al48Ti36, with its lowest 48 atoms held, in a cell of 1.37 nm² by 25 Å, with a dipole correction. Its k-mesh is 2×2 shifted for structures and 3×3 for energies, which are extrapolated from a Gaussian smearing of 0.2 eV. Each energy had a search for lower electronic states. rev-vdW-DF2's also tested for a magnet, and the other methods have spin only where it found one. Wavenumbers are with the slab held still, so by the reduced mass the stretch of a bond to one of its atoms is too low, by up to about half where that atom is much the lighter. Reactants and products are each at their lowest found, and apart, from runs that aren't among those timed here. Free molecules and solids were relaxed in rev-vdW-DF2 too, in cells and meshes of their own, and each method has one cutoff for them and the slab. Atoms count as bonded within 1.22 times the sum of their covalent radii plus 0.1 Å, and hollows of different stacking aren't told apart.", "search": "The learned potential PET-MAD began 18 scans and 40 guesses with the bonds half made, and refined the lowest, which it also tried at 24 other places. Another learned potential climbed from 32 copies of the lowest tops. DFT tried 2 of the lowest paths, and a lower one may exist. Moves between sites and conformers are taken to be faster than the step. One calculator jumped between all these structures, which is the likely cause of any warning on its trajectory's energy.", "known_errors": ["Against 15 barriers of small molecules on Ru, Rh, Ir and NiAl, derived from measurements (three are those of functionals that match molecular beams, one of them RPBE), the mean absolute error was 0.41 eV (46% of the mean size) in rev-vdW-DF2, 0.50 (55%) in r²SCAN+rVV10, 0.35 (39%) in optB88-vdW and 0.16 (18%) in RPBE. On average rev-vdW-DF2 put the 7 from the gas 0.56 eV (77%) too low, the 5 splittings on the surface 0.29 eV (31%) too low and the 3 recombinations 0.28 eV (22%) too high. In rev-vdW-DF2, 29 differences between them of over 0.2 eV (0.87 on average) were 58% off, and 86% had the right sign. So rev-vdW-DF2 missed our pass mark (0.2 eV and 25%, with differences under 50% off and 85% right in sign). RPBE met it. Trends between faces are barely tested. No measured case had a halogen, a precursor or a large ligand, or was on Mo or a silicide.", "A random 162 steps were searched again on PET-MAD alone, about three times as hard and from another seed. In rev-vdW-DF2 its top was over 0.1 eV lower (about 14% of a typical barrier) in 24, and that much higher in 11. Only 10 of the lower ones were converged saddles that lead to the products, and those were at most 0.5 eV lower.", "As a test of the program alone, VASP made r²SCAN+rVV10 single points on the same structures for 1099 steps of smaller fragments without spin. Its barriers differed from our DFT code's by a mean 0.004 eV (0.6% of their mean size), and by at most 0.03."], "outcome": "The top is a saddle that was converged on DFT's forces, with a negative curvature along its mode. DFT relaxations from its two sides gave the structures before and after it. Those could stop at 0.05 eV/Å, so either may be a shelf and no true minimum.", "top_above_the_reactants_eV": {"rev-vdW-DF2": 1.45, "r²SCAN+rVV10": 1.48, "optB88-vdW": 1.52, "RPBE": 1.77, "range": "0.32 eV, 21% of their mean size (0.07 eV without RPBE)"}, "top_above_the_free_molecule_eV": {"rev-vdW-DF2": 1.26, "r²SCAN+rVV10": 1.3, "optB88-vdW": 1.28, "RPBE": 1.84, "range": "0.58 eV, 41% of their mean size (0.04 eV without RPBE)", "signs": "agree"}, "reaction_energy_eV": {"rev-vdW-DF2": 0.17, "r²SCAN+rVV10": 0.17, "optB88-vdW": 0.16, "RPBE": 0.43, "range": "0.27 eV, 116% of their mean size (0.01 eV without RPBE)", "signs": "agree"}, "rates": {"about": "By transition-state theory, at kT/h over the highest in free energy of the top and the two sides, with no tunnelling, diffusion or count of equivalent paths. Where two fragments meet, a constant is per site, and is to be multiplied by both coverages. The adsorbate's atoms vibrate harmonically on a rigid slab, with imaginary modes and those under 50 cm⁻¹ raised to that, which understates the entropy of what is loosely bound.", "°C": [200, 300, 400], "forward": {"rev-vdW-DF2_zero_point_change_to_the_top_eV": -0.18, "rev-vdW-DF2_prefactor_over_the_top_at_300_°C_per_s": "1.2e+11", "log10_rate_constant_per_s": {"rev-vdW-DF2": [-2.5, -0.1, 1.6], "r²SCAN+rVV10": [-2.8, -0.4, 1.4], "optB88-vdW": [-3.2, -0.7, 1.1], "RPBE": [-5.9, -2.9, -0.8], "range": [3.4, 2.8, 2.4], "range_without_RPBE": [0.7, 0.6, 0.5]}}, "backward": {"rev-vdW-DF2_zero_point_change_to_the_top_eV": -0.05, "rev-vdW-DF2_prefactor_over_the_top_at_300_°C_per_s": "6.5e+12", "log10_rate_constant_per_s": {"rev-vdW-DF2": [-0.4, 1.9, 3.6], "r²SCAN+rVV10": [-0.7, 1.7, 3.4], "optB88-vdW": [-1.2, 1.3, 3.0], "RPBE": [-1.1, 1.4, 3.1], "range": [0.8, 0.6, 0.6], "range_without_RPBE": [0.8, 0.6, 0.6]}}, "from_the_gas": {"about": "Of an ideal gas that is trapped at every collision, and then either leaves or takes this step, on 15 sites a nm².", "collisions_per_site_and_s_at_10_Pa": [15000.0, 13000.0, 12000.0], "log10_chance_per_collision": {"rev-vdW-DF2": [-14.6, -12.4, -10.8], "r²SCAN+rVV10": [-15.0, -12.7, -11.1], "optB88-vdW": [-14.8, -12.6, -11.0], "RPBE": [-20.8, -17.5, -15.2], "range": [6.2, 5.1, 4.4], "range_without_RPBE": [0.4, 0.3, 0.3]}}}, "in_rev-vdW-DF2": {"apart": {"C2H6*": "no bond to the slab", "C2H5*": "C to 1 Al", "H*": "H to 1 Al and 2 Ti"}, "along_the_path": {"before": {"eV_against_the_top_on_the_structures_mesh": -1.44, "parting_C1–H2_Å": 1.1, "bonded": "no bond to the slab"}, "top": {"eV_against_the_top_on_the_structures_mesh": 0.0, "parting_C1–H2_Å": 1.57, "bonded": "C to 1 Al; H to 1 Al"}, "after": {"eV_against_the_top_on_the_structures_mesh": -1.51, "parting_C1–H2_Å": 2.95, "bonded": "C to 1 Al; H to 1 Al and 2 Ti"}}, "at_the_top": {"bonds_to_the_slab_Å": {"C1–Al(s)": [2.24], "H2–Al(s)": [1.77]}, "own_bonds_Å": {"C1–H3": 1.11, "C1–H4": 1.1, "C1–C5": 1.51, "C5–H6": 1.1, "C5–H7": 1.1, "C5–H8": 1.1}, "bader_charge_e": -0.74, "bader_charges_e": {"C1": -0.4, "H2": -0.36, "H3": 0.01, "H4": 0.01, "C5": 0.03, "H6": -0.01, "H7": -0.02, "H8": 0.0}, "work_function_eV": {"clean": 4.29, "with_it": 4.08}, "largest_move_of_a_slab_atom_Å": 0.18, "wavenumbers_cm-1": "1333i 48 88 123 206 214 303 598 732 861 957 1013 1093 1191 1325 1355 1399 1419 1430 2871 2901 2961 2973 2985", "structure_Å": "C1 0.00 0.00 2.10; H2 0.63 0.12 0.67; H3 -1.03 -0.20 2.46; H4 0.56 -0.93 2.25; C5 0.61 1.19 2.82; H6 1.62 1.41 2.42; H7 0.00 2.10 2.69; H8 0.71 1.00 3.90; Al(s) -1.06 0.16 0.14"}}, "notes": ["No barrier was sought between the gas and its adsorbed state."], "notes_on_the_results": {"doubts": ["The minimum just after the top lies 0.22 eV below the products apart, so the way back from there is that much higher."]}, "run_times": ["a search for a fragment's poses with the learned potential PET-MAD (92 atoms): 273 s on 16 vCPUs (Intel Xeon).", "a search for a step's saddles with the learned potential PET-MAD (92 atoms): 1,001 s on 16 vCPUs (AMD EPYC).", "rev-vdW-DF2 search for a saddle and its ends in our DFT code, with the learned potential PET-MAD choosing the steps (92 atoms): 553 s on 16 vCPUs (AMD EPYC).", "rev-vdW-DF2 relaxation of a slab in our DFT code (84 atoms): 24 s on 16 vCPUs (AMD EPYC).", "rev-vdW-DF2 single point on a slab in our DFT code, with a search for lower electronic states, 3 runs (84 to 92 atoms): 22 to 664 s each on 16 vCPUs (AMD EPYC, Intel Xeon).", "r²SCAN+rVV10 single point on a slab in our DFT code, with a search for lower electronic states, 2 runs (84 to 92 atoms): 85 to 209 s each on 16 vCPUs (AMD EPYC, Intel Xeon).", "optB88-vdW single point on a slab in our DFT code, with a search for lower electronic states, 2 runs (84 to 92 atoms): 35 to 96 s each on 16 vCPUs (AMD EPYC, Intel Xeon).", "RPBE single point on a slab in our DFT code, with a search for lower electronic states, 2 runs (84 to 92 atoms): 26 to 58 s each on 16 vCPUs (AMD EPYC, Intel Xeon).", "searches for saddles and their ends with a learned potential, and not DFT (92 atoms): 33 s on one shared H100.", "rev-vdW-DF2 force constants of an adsorbate by finite differences in our DFT code, 2 runs (92 atoms): 329 to 370 s each on 16 vCPUs (AMD EPYC)."]}